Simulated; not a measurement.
{"material": "amorphous Ti₅₁Nb₃₅Ta₁₄ oxide", "nominal_atomic_percent": {"Nb": 10.79, "O": 69.18, "Ta": 4.31, "Ti": 15.72}, "how_its_cells_were_made": "The learned potential PET-MAD-S 1.6 cooled 6 melts of about 102 atoms (starting temperature 3300 to 3700 K) at 72 to 81 K/ps, with its pressure corrected to DFT's, to 45% of their starting temperature, and then to 300 K in a few ps. VASP, in r²SCAN+rVV10 without spin, then relaxed each glass's atoms and volume at 0 K. Springs kept the hot anions from pairing. So fast a quench leaves more disorder than a real glass has, and the composition may really crystallise or unmix.", "cell": "Number 2 of 6. One cell's values scatter about the glass's.", "atoms_in_the_cell": {"Nb": 10, "O": 67, "Ta": 4, "Ti": 16}, "structure": {"method": "A learned potential's quench, last relaxed in r²SCAN+rVV10 by our DFT code.", "cubic_cell_side_angstrom": 10.707, "positions_angstrom": {"Nb": [[5.36, 1.43, 2.14], [2.33, 0.6, 2.89], [7.94, 7.48, 4.89], [7.84, 4.27, 6.19], [1.16, 4.78, 0.67], [5.73, 10.07, 6.65], [7.47, 4.07, 0.27], [5.75, 6.29, 2.08], [0.86, 9.72, 0.15], [7.5, 7.24, 8.97]], "O": [[0.97, 2.67, 0.79], [9.05, 3.42, 1.55], [4.41, 8.63, 9.83], [8.16, 5.4, 9.73], [6.31, 6.55, 4.07], [0.99, 7.55, 3.05], [7.49, 5.33, 1.91], [8.91, 0.72, 1.53], [5.92, 4.64, 5.66], [6.41, 2.72, 1.37], [1.48, 8.61, 9.36], [1.95, 10.22, 4.33], [5.92, 8.16, 2.13], [6.2, 3.48, 9.52], [10.57, 0.47, 10.09], [4.08, 10.44, 2.76], [5.51, 0.16, 0.6], [3.01, 4.08, 10.44], [2.12, 0.7, 6.72], [8.23, 3.79, 4.48], [5.41, 2.17, 3.97], [10.63, 4.38, 9.95], [9.39, 7.31, 8.53], [2.02, 4.87, 2.41], [3.71, 3.87, 5.14], [4.43, 3.69, 7.86], [3.5, 6.38, 9.03], [7.32, 7.98, 10.49], [1.51, 2.38, 8.88], [8.5, 2.56, 10.03], [2.62, 0.2, 10.36], [4.98, 1.32, 6.65], [6.59, 10.71, 3.04], [4.4, 6.9, 6.36], [6.53, 8.94, 5.06], [9.37, 4.31, 7.3], [9.14, 6.37, 3.82], [3.9, 7.82, 3.79], [10.71, 4.12, 3.81], [1.57, 6.4, 0.05], [6.91, 2.82, 6.94], [10.22, 9.68, 7.7], [5.87, 6.13, 8.6], [2.51, 5.88, 4.63], [0.74, 6.21, 7.85], [7.54, 0.12, 6.67], [4.21, 1.77, 9.52], [10.09, 1.53, 6.79], [4.04, 9.4, 7.49], [4.52, 5.26, 3.07], [10.26, 5.7, 1.65], [2.04, 2.23, 3.78], [1.28, 3.6, 6.14], [1.64, 8.47, 6.49], [8.65, 8.62, 3.02], [0.88, 0.2, 1.81], [3.57, 1.87, 1.64], [9.13, 8.64, 5.69], [3.85, 6.77, 1.3], [7.82, 6.26, 6.34], [2.33, 8.83, 1.12], [5.67, 5.2, 0.36], [5.93, 0.24, 8.63], [6.4, 8.45, 7.74], [10.29, 8.56, 0.84], [4.45, 10.09, 5.2], [9.33, 0.26, 4.4]], "Ta": [[1.82, 4.04, 4.39], [9.83, 1.9, 0.42], [4.55, 4.75, 9.39], [9.31, 10.57, 6.3]], "Ti": [[5.64, 2.1, 8.34], [0.5, 8.08, 7.86], [10.09, 7.42, 2.34], [5.22, 9.16, 3.55], [4.55, 10.54, 9.92], [4.6, 5.75, 4.92], [2.66, 6.75, 2.94], [10.02, 5.43, 8.59], [5.15, 2.87, 5.58], [2.51, 2.08, 10.35], [9.18, 4.61, 3.02], [2.69, 9.86, 6.02], [8.39, 10.42, 2.96], [3.04, 7.66, 10.63], [4.61, 7.55, 7.99], [1.06, 2.1, 7.15]]}}, "density": {"method": "The volume that VASP's r²SCAN+rVV10 gave after the learned potential's quench.", "known_error": "It was 4% from the measured density (root mean square) in 45 oxide glasses and dense films.", "g_per_cm3": 4.72}, "thermal_conductivity": {"method": "Calculated by the harmonic theory of Allen and Feldman, in r²SCAN+rVV10 without spin, by our plane-wave PAW DFT code. That relaxed the cell's atoms again at its volume, to 0.003 eV/Å, and found its force constants by perturbation theory, at 500 eV and Γ. They were interpolated to 4×4×4 wavevectors, with the long-ranged forces of the Born charges. A mode's diffusivity sums its couplings to the others by the heat flux, and we gave that sum's delta function a Gaussian's standard deviation of 1.2 meV, which is four spacings of the lower half of the modes. The modes have Bose–Einstein statistics, and the structure is frozen at every temperature. Anharmonicity, the long free paths of sound waves, any electrons' heat and a film's interfaces are left out.", "known_error": "It usually reads low, and it failed its check on films. For about 55 bulk oxide glasses at room temperature, it gave a median 0.8 of the measured value, and 0.65 to 1.1 for eight in ten. About a quarter of those were measured as diffusivities, which we multiplied by our own heat capacities. For 19 oxide and nitride films the median was 0.8 too, but that range was 0.5 to 1.6, and it predicted the changes between one laboratory's films no better than assuming none. In–Zn and In–Ga–Zn oxides read 0.45 to 0.75, and no oxide of Hf or Zr could be checked. Other temperatures are nearly unchecked, and the cold values can be much lower still, as Si₃N₄'s was at 100 K.", "at_300_k_w_per_m_k": 0.879, "along_x_y_and_z_at_300_k_w_per_m_k": [0.836, 0.95, 0.852], "by_temperature_w_per_m_k": {"100 K": 0.415, "150 K": 0.591, "200 K": 0.719, "250 K": 0.812, "300 K": 0.879, "400 K": 0.966, "500 K": 1.02, "600 K": 1.05}}, "dielectric_response": {"method": "Perturbation theory in r²SCAN+rVV10 by our DFT code, on a shifted 2×2×2 mesh, with the ions' part from the harmonic modes at Γ. One soft mode can dominate that part in a cell.", "known_error": "These weren't themselves checked against measurements. In 356 oxide cells both constants were a median 2% above those of a method in VASP, whose static constant erred by about 25% against measured oxides. That one was 1.6 to 1.8 times too high for five of nine films with much La or Zr, and only 0.4 to 0.6 of the four highest measured constants, those of Nb₂O₅, SrTa₂O₆, LaLuO₃ and a bismuth borate.", "electronic_dielectric_constant": 5.06, "static_dielectric_constant": 28.5, "mean_born_charges_e": {"Nb": 6.39, "O": -2.62, "Ta": 6.78, "Ti": 5.27}}, "run_times": ["r²SCAN+rVV10 relaxation, perturbation theory with a field and Allen–Feldman sums in our DFT code (97 atoms): 589 s on 16 vCPUs (AMD EPYC)."]}